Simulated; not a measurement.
{"series": "Knocking atoms off bare Si(100), with buckled dimers (p(2×2)), then modified (added F: 12 in the cell, or 10.2 per nm²), along the normal", "what_changes": "the kicked atoms", "about": "These values are gathered from the members' own records, and the series may have further members that aren't given here. A pair of members is compared in the methods that have both. The methods disagree on it if two put it in opposite orders, each by more than any stated margin, and it's otherwise too close to tell if one is within that margin. Signs are counted likewise. A percentage is null where the mean size is within the margin. Agreement between methods doesn't show that they're right.", "quantities": [{"quantity": "the least kick that takes it off, in eV", "methods_and_checks": ["Molecular dynamics in r²SCAN in VASP, on few k-points, with each threshold found to within 3%. Where surfaces are compared, each has one site, chosen for its few bonds to the host, and beside a foreign atom if any is. It needn't be the easiest site. A group's atoms all get the same velocity, and the threshold for a recoil of just one of them could be quite different. A sample was searched again in other functionals. Three thresholds in r²SCAN were checked against electron-beam damage. A threshold's largest part is the energy to free an atom, which was checked by 24 elements' cohesive energies, without zero-point or spin–orbit terms. In r²SCAN those are a mean of 0.36 eV (6%) off, and the differences between elements 0.51 eV (25%), of which 94% have the right sign. The three thresholds meet the marks that were set beforehand, but those differences miss theirs, of 20%, so a comparison between elemental solids is rough."], "members": [{"member": "F from atom 52, with 1 bond to Si", "r²SCAN": 6.73}, {"member": "SiF₂ from atom 50, with 2 bonds to Si", "note": "Its own record lists doubts.", "r²SCAN": 5.15}]}, {"quantity": "the frozen removal energy, in eV", "methods_and_checks": ["In VASP, on few k-points. The energy to take the kicked atoms far away with every atom frozen, theirs and the slab's, as single points on the r²SCAN structure. The slab and the free atoms are each neutral, and each the lowest that a few starting spins led to. The other methods start from r²SCAN's electronic states, and only rVV10 has long-range dispersion. Nothing relaxes, so it's more than a desorption energy. It can't be measured."], "members": [{"member": "F from atom 52, with 1 bond to Si", "r²SCAN": 5.73, "r²SCAN+rVV10": 5.78, "PBEsol": 6.07, "RPBE": 5.46, "HSE06": 5.59}, {"member": "SiF₂ from atom 50, with 2 bonds to Si", "note": "Its own record lists doubts.", "r²SCAN": 3.45, "r²SCAN+rVV10": 3.7, "PBEsol": 3.25, "RPBE": 2.56, "HSE06": 3.34}], "agreement": {"margin": 0.1, "all methods": {"on_each_member's_sign": {"agree": 2, "disagree": 0}, "on_each_pair's_order": {"agree": 1, "disagree": 0}}, "r²SCAN+rVV10 against r²SCAN": {"on_each_member's_sign": {"agree": 2, "disagree": 0}, "on_each_pair's_order": {"agree": 1, "disagree": 0}, "mean_difference": 0.15, "mean_absolute_difference_as_percent_of_the_mean_size": 3.3, "mean_absolute_difference_in_changes_between_members_as_percent_of_their_mean_size": 8.8}, "PBEsol against r²SCAN": {"on_each_member's_sign": {"agree": 2, "disagree": 0}, "on_each_pair's_order": {"agree": 1, "disagree": 0}, "mean_difference": 0.07, "mean_absolute_difference_as_percent_of_the_mean_size": 5.9, "mean_absolute_difference_in_changes_between_members_as_percent_of_their_mean_size": 23.7}, "RPBE against r²SCAN": {"on_each_member's_sign": {"agree": 2, "disagree": 0}, "on_each_pair's_order": {"agree": 1, "disagree": 0}, "mean_difference": -0.58, "mean_absolute_difference_as_percent_of_the_mean_size": 12.6, "mean_absolute_difference_in_changes_between_members_as_percent_of_their_mean_size": 27.2}, "HSE06 against r²SCAN": {"on_each_member's_sign": {"agree": 2, "disagree": 0}, "on_each_pair's_order": {"agree": 1, "disagree": 0}, "mean_difference": -0.125, "mean_absolute_difference_as_percent_of_the_mean_size": 2.7, "mean_absolute_difference_in_changes_between_members_as_percent_of_their_mean_size": 1.3}}}]}